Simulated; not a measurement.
{"formula": "HgCd2Te3", "space_group": "Cmc2_1", "property": "second-order optical susceptibility", "method": {"name": "r²SCAN perturbation theory to third order, for the electrons at low frequency with the ions held, on the structure from r²SCAN+rVV10", "program": "The DFT code, with our own scripts for the figures over directions", "known_error": "The error of these figures isn't known, since our tests against measurement counted no such run."}, "notes": ["The response has local fields but no excitons, and keeps r²SCAN's own gap, which is about 0.7 eV on its k-mesh, though a mesh can miss the band edges.", "If spin–orbit coupling, which this response leaves out, makes the real gap narrower than r²SCAN's is without it, the electrons' response is probably larger, and if it closes or inverts the gap these values don't hold.", "The remaining notes are on the crystal's structure and ground state.", "The ground state's two gaps alone don't show whether spin–orbit coupling has inverted the bands.", "Without spin–orbit coupling, a narrow gap in r²SCAN+rVV10 of a compound of Sb, Te, Hg or Tl can be too wide as well as too narrow.", "With spin–orbit coupling a gap in r²SCAN+rVV10 is usually too narrow, unless the bands are inverted, so it needn't be nearer the real one than the gap without."], "caution": "Some of these results are doubtful; see the notes after them.", "structure": {"cell": {"a": 13.802, "b": 7.971, "c": 7.563}, "sites": [["Hg", "4a", 0, 0.1668, 0], ["Cd", "8b", 0.1669, 0.3333, 0.4988], ["Te", "4a", 0, 0.167, 0.374], ["Te", "8b", 0.1669, 0.3338, 0.8723]], "relaxed_in": "r²SCAN+rVV10", "starting_structure": "a calculated one from the Open Quantum Materials Database"}, "values": {"powder_d_pm_per_V": null, "largest_d_with_pump_and_harmonic_polarised_alike_pm_per_V": null}, "ground_state": {"method": "r²SCAN+rVV10", "program": "dft", "energy_above_hull_meV_per_atom": 8, "magnetic_order": "none"}, "notes_on_the_results": {"notes": ["This run failed a check, so its figures are only in these notes, as calculated, and aren't given as values. In r²SCAN+rVV10 the least direct gap is only 0.66 eV, under our limit of 0.7 eV, below which a response of third order depends strongly on the gap, and may not be converged.", "d = χ⁽²⁾/2 in pm/V, with x, y and z along a, b and c: d₃₃ = +160, d₃₂ = −62.1, d₃₁ = −60.8, and symmetry gives the rest.", "Kurtz and Perry's root mean square over orientations, as for a powder, is 76.2 pm/V. With the pump and its harmonic polarised alike, d reaches 160 pm/V, along c.", "The electrons' refractive index at low frequency is 2.939 for light polarised along a, 2.949 along b and 2.969 along c. Miller's ratio, the powder's d over the cube of the mean susceptibility of 7.72, is 0.166 pm/V. The run bounds its own numerical error at 0.14 pm/V in an entry of d."]}, "run_times": {"this_property": ["r²SCAN DFPT Raman tensors and χ⁽²⁾ with their ground state (12 atoms, 3×3×3 k-mesh, 150-point k-mesh for the density and further k-points of its own for the field's response): 34 min on 16 vCPUs (Intel Xeon)."]}}